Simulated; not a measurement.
{"material": "amorphous Al₀.₉Y₀.₁O₁.₅ on SiGe", "family": "amorphous insulators on silicon, germanium and other cubic channels", "design": {"channel": "SiGe", "host": "Al", "guest": "Y", "share": 0.1, "nitrogen": 0}, "what": "one periodic stack of amorphous Al₀.₉Y₀.₁O₁.₅ and SiGe(001), with two interfaces", "formula": "Al50Y6Ge44O100Si44", "method": "A stack is periodic, with two abrupt interfaces on SiGe(001), and has no native oxide, interlayer, hydrogen or fixed charge. The insulator has just enough extra anions to take the electrons of the faces' cut bonds. The channel is an unstrained, ordered cell of eight atoms, and not a random alloy. The insulator was melted and quenched between the faces by the learned potential PET-MAD, with every mass set to 25 u, under restraints that keep the channel whole, its back bonds free of anions, the anions apart and the film unpolarised. Then r²SCAN relaxed it for up to about eight steps at one k-point, with the channel's inner planes held, and lined up the two sides by the potentials at their atoms. The insulator's edges are medians over 6 cells of the glass alone, which PET-MAD quenched and r²SCAN relaxed. They are from PBE0 with 1/ε∞ of exact exchange, in one snapshot of PET-MAD's zero-point and 300 K vibrations. The channel's edges are HSE06's at r²SCAN's lattice, with the valence edge raised as spin–orbit coupling raises r²SCAN's. The code is our DFT code, but for the channel's lattice and spin–orbit shift and the glass's ε∞, which are VASP's.", "check_against_measurements": {"summary": "This method failed its check, against internal photoemission from one group on 12 channels and photoemission from seven groups on silicon. Between channels, a change in the insulator's conduction edge over the channel's valence edge was 0.68 eV off (root mean square), where 0.5 was allowed and predicting no change gives 0.70. A change of insulator was 0.69 eV off for electrons, against 0.64, and 0.87 for holes, against 0.92. Without silica, both were about twice as far off as predicting no change. Against internal photoemission, the conduction edges of insulators other than silica lay 0.5 eV too low on silicon, on average, and 0.5 eV too high on germanium. Barriers for holes were 0.7 eV too high on average, and Al₂O₃'s and HfO₂'s on silicon 0.9 to 2.3 eV too high. Nine of the alloy channels weren't compared, SiGe among them. The channel's gap, which the barrier for electrons subtracts, is unchecked, as are the density, the permittivity and the bonds.", "properties": {}}, "caveats": ["The potential feels no long-range field, and it sets where the ions near the interface end up, and so the interface's dipole. Melting eight pairs again in r²SCAN moved their mean barriers by up to 0.7 eV, and the standard errors leave that out.", "A stack has a gap if r²SCAN gives it over 0.3 eV at its one k-point. The others are averaged in, and the mean is unsound if they are the majority.", "By our own rule, a cell is partly crystallised if its cations' strongest Bragg peak is over half a perfect crystal's. Glassy ones have 0.15 to 0.4 of it, and some lie between.", "The hybrid's gaps of these glasses can miss those of real films by about 2 eV either way. Silica's is 9.9 eV against a measured 8.9 (Afanas'ev and Stesmans, 2000)."], "this_stack": {"electron_barrier_ev": 1.939, "hole_barrier_ev": 4.229, "r2scan_gap_at_one_k_point_ev": 1.159}, "mean_of_all_stacks": {"electron_barrier_ev": 2.011, "hole_barrier_ev": 4.156, "percent_with_a_gap": 90.0}, "partly_crystallised": false, "strongest_bragg_peak_of_the_cations": 0.149, "mean_atom_of_the_channel_faces": {"bonds_to_insulator_anions": 2.062, "bonds_to_insulator_cations": 0.0, "bonds_along_the_face": 0.0, "share_with_under_four_bonds": 0.0}, "largest_force_left_ev_angstrom": 0.07, "quench_ps": 14.1, "structure_from_learned_potential": {"lattice_angstrom": [[11.106, 0.0, 0.0], [0.0, 11.106, 0.0], [0.0, 0.0, 31.538]], "sites_fractional": [["Si", 0.9857, 0.974, 0.4463], ["Ge", 0.2613, 0.2551, 0.4235], ["Si", 0.0216, 0.519, 0.4388], ["Ge", 0.2351, 0.7246, 0.4454], ["Si", 0.526, 0.0225, 0.4408], ["Ge", 0.7436, 0.2248, 0.4407], ["Si", 0.4894, 0.4785, 0.4394], ["Ge", 0.7718, 0.7675, 0.4392], ["Si", 0.1183, 0.3841, 0.3919], ["Ge", 0.3986, 0.121, 0.3906], ["Si", 0.1248, 0.8727, 0.4011], ["Ge", 0.3837, 0.6241, 0.3983], ["Si", 0.6277, 0.3701, 0.3976], ["Ge", 0.8892, 0.1162, 0.3983], ["Si", 0.6223, 0.8772, 0.3977], ["Ge", 0.8869, 0.6275, 0.3952], ["Si", 0.0019, 0.2476, 0.3524], ["Ge", 0.2478, 0.9985, 0.3542], ["Si", 0.008, 0.7549, 0.3524], ["Ge", 0.2511, 0.5071, 0.3516], ["Si", 0.5119, 0.2549, 0.3497], ["Ge", 0.75, 0.0007, 0.3533], ["Si", 0.5041, 0.7505, 0.3537], ["Ge", 0.7489, 0.5022, 0.354], ["Si", 0.1223, 0.125, 0.3081], ["Ge", 0.3778, 0.375, 0.3081], ["Si", 0.1223, 0.625, 0.3081], ["Ge", 0.3778, 0.875, 0.3081], ["Si", 0.6223, 0.125, 0.3081], ["Ge", 0.8778, 0.375, 0.3081], ["Si", 0.6223, 0.625, 0.3081], ["Ge", 0.8778, 0.875, 0.3081], ["Si", 0.0027, 0.0, 0.2641], ["Ge", 0.2472, 0.25, 0.2641], ["Si", 0.0027, 0.5, 0.2641], ["Ge", 0.2472, 0.75, 0.2641], ["Si", 0.5027, 0.0, 0.2641], ["Ge", 0.7472, 0.25, 0.2641], ["Si", 0.5027, 0.5, 0.2641], ["Ge", 0.7472, 0.75, 0.2641], ["Si", 0.1223, 0.375, 0.2201], ["Ge", 0.3778, 0.125, 0.2201], ["Si", 0.1223, 0.875, 0.2201], ["Ge", 0.3778, 0.625, 0.2201], ["Si", 0.6223, 0.375, 0.2201], ["Ge", 0.8778, 0.125, 0.2201], ["Si", 0.6223, 0.875, 0.2201], ["Ge", 0.8778, 0.625, 0.2201], ["Si", 0.0027, 0.25, 0.1761], ["Ge", 0.2472, 0.0, 0.1761], ["Si", 0.0027, 0.75, 0.1761], ["Ge", 0.2472, 0.5, 0.1761], ["Si", 0.5027, 0.25, 0.1761], ["Ge", 0.7472, 0.0, 0.1761], ["Si", 0.5027, 0.75, 0.1761], ["Ge", 0.7472, 0.5, 0.1761], ["Si", 0.1223, 0.125, 0.1321], ["Ge", 0.3778, 0.375, 0.1321], ["Si", 0.1223, 0.625, 0.1321], ["Ge", 0.3778, 0.875, 0.1321], ["Si", 0.6223, 0.125, 0.1321], ["Ge", 0.8778, 0.375, 0.1321], ["Si", 0.6223, 0.625, 0.1321], ["Ge", 0.8778, 0.875, 0.1321], ["Si", 0.9985, 0.0097, 0.0903], ["Ge", 0.2477, 0.2508, 0.0859], ["Si", 0.0034, 0.4978, 0.0829], ["Ge", 0.243, 0.7529, 0.0879], ["Si", 0.4991, 0.0036, 0.0888], ["Ge", 0.7465, 0.2532, 0.089], ["Si", 0.4979, 0.5045, 0.0872], ["Ge", 0.7494, 0.7464, 0.0887], ["Si", 0.1216, 0.3631, 0.0371], ["Ge", 0.394, 0.1379, 0.0416], ["Si", 0.1178, 0.887, 0.0469], ["Ge", 0.3805, 0.6407, 0.0437], ["Si", 0.6183, 0.3749, 0.0443], ["Ge", 0.9055, 0.1612, 0.0472], ["Si", 0.6268, 0.8817, 0.0489], ["Ge", 0.881, 0.6371, 0.0385], ["Si", 0.0856, 0.24, 0.9731], ["Ge", 0.2495, 0.0162, 0.0029], ["Si", 0.9584, 0.8179, 0.0025], ["Ge", 0.2641, 0.4976, 0.0022], ["Si", 0.5515, 0.224, 0.9948], ["Ge", 0.7618, 0.0243, 0.0175], ["Si", 0.5232, 0.7566, 0.0012], ["Ge", 0.7181, 0.5236, 0.0009], ["O", 0.3024, 0.4801, 0.5414], ["O", 0.116, 0.4666, 0.7604], ["Al", 0.3509, 0.3598, 0.5089], ["O", 0.5281, 0.2064, 0.674], ["O", 0.1564, 0.4289, 0.8498], ["Al", 0.5531, 0.181, 0.8965], ["Al", 0.0083, 0.4772, 0.8698], ["Al", 0.3321, 0.7686, 0.8707], ["O", 0.6541, 0.1199, 0.9877], ["O", 0.0284, 0.7465, 0.8024], ["Y", 0.5089, 0.544, 0.924], ["Al", 0.7249, 0.9249, 0.6839], ["Al", 0.521, 0.2146, 0.5693], ["Al", 0.9098, 0.715, 0.68], ["Al", 0.2479, 0.1664, 0.5891], ["O", 0.374, 0.3857, 0.4537], ["O", 0.0341, 0.6215, 0.8894], ["Al", 0.6163, 0.983, 0.8504], ["O", 0.8464, 0.5801, 0.7035], ["O", 0.401, 0.1963, 0.6044], ["Al", 0.5938, 0.2763, 0.7204], ["O", 0.3819, 0.8912, 0.5654], ["Al", 0.0439, 0.5116, 0.6317], ["O", 0.1888, 0.2845, 0.9406], ["O", 0.4684, 0.3108, 0.758], ["O", 0.0019, 0.9972, 0.7888], ["Al", 0.7908, 0.776, 0.5378], ["Al", 0.022, 0.2591, 0.5961], ["O", 0.7895, 0.794, 0.6556], ["O", 0.1807, 0.5761, 0.9632], ["Al", 0.9075, 0.2772, 0.6724], ["O", 0.3882, 0.9229, 0.8706], ["O", 0.455, 0.678, 0.8787], ["O", 0.4541, 0.9725, 0.4809], ["Y", 0.9305, 0.5991, 0.7686], ["O", 0.5501, 0.5169, 0.5644], ["Al", 0.1507, 0.4124, 0.5517], ["Al", 0.6808, 0.6934, 0.6242], ["Al", 0.6528, 0.9604, 0.5899], ["O", 0.1543, 0.4996, 0.6709], ["O", 0.5742, 0.0228, 0.9068], ["Al", 0.7378, 0.4119, 0.8979], ["O", 0.8781, 0.8787, 0.461], ["Al", 0.4879, 0.1753, 0.7867], ["O", 0.1888, 0.1441, 0.4534], ["O", 0.6325, 0.1138, 0.4545], ["Al", 0.6743, 0.4357, 0.5872], ["Y", 0.5931, 0.6501, 0.8231], ["Al", 0.473, 0.6595, 0.7035], ["O", 0.1147, 0.0932, 0.9807], ["Al", 0.1305, 0.3974, 0.7132], ["O", 0.7127, 0.6737, 0.5681], ["Al", 0.2644, 0.0311, 0.7508], ["O", 0.954, 0.1148, 0.8781], ["Al", 0.3114, 0.4388, 0.6686], ["O", 0.0296, 0.7936, 0.9582], ["O", 0.0176, 0.2856, 0.7124], ["O", 0.9971, 0.1677, 0.6439], ["O", 0.374, 0.0447, 0.7112], ["O", 0.4737, 0.2805, 0.5242], ["O", 0.175, 0.3139, 0.5975], ["O", 0.3835, 0.5199, 0.7094], ["Al", 0.4216, 0.0095, 0.5329], ["O", 0.5269, 0.6358, 0.7558], ["O", 0.9449, 0.4649, 0.4766], ["O", 0.7259, 0.7106, 0.4915], ["O", 0.4472, 0.9749, 0.6402], ["O", 0.783, 0.6765, 0.8012], ["O", 0.1978, 0.305, 0.5115], ["O", 0.6034, 0.6395, 0.9844], ["Al", 0.094, 0.7395, 0.8538], ["Al", 0.8784, 0.2275, 0.9055], ["O", 0.4796, 0.8199, 0.9578], ["Al", 0.6624, 0.1884, 0.6447], ["O", 0.5083, 0.2585, 0.946], ["O", 0.7391, 0.0122, 0.8147], ["O", 0.3657, 0.4424, 0.8918], ["Al", 0.2796, 0.7793, 0.5513], ["O", 0.9532, 0.3829, 0.6331], ["Al", 0.0808, 0.3776, 0.8038], ["O", 0.8559, 0.9149, 0.9869], ["O", 0.6152, 0.1462, 0.7537], ["O", 0.3444, 0.1005, 0.7951], ["O", 0.7535, 0.4565, 0.5379], ["O", 0.2443, 0.3015, 0.6911], ["O", 0.1271, 0.6065, 0.4563], ["Al", 0.4676, 0.4762, 0.7566], ["O", 0.3786, 0.4247, 0.9717], ["O", 0.5585, 0.0592, 0.5595], ["O", 0.648, 0.277, 0.5971], ["O", 0.3027, 0.9863, 0.9493], ["O", 0.9964, 0.862, 0.8709], ["O", 0.5999, 0.6425, 0.6709], ["O", 0.9506, 0.2334, 0.9545], ["Al", 0.8722, 0.377, 0.5138], ["O", 0.2705, 0.7615, 0.4976], ["O", 0.3958, 0.4497, 0.6254], ["O", 0.7037, 0.4635, 0.9489], ["O", 0.412, 0.4985, 0.8081], ["Al", 0.1377, 0.1734, 0.6773], ["O", 0.9874, 0.3458, 0.5502], ["O", 0.556, 0.538, 0.4792], ["O", 0.594, 0.8886, 0.7102], ["O", 0.9902, 0.7724, 0.7228], ["Al", 0.0464, 0.0901, 0.8339], ["O", 0.7034, 0.0355, 0.6371], ["Al", 0.7577, 0.079, 0.7637], ["O", 0.9884, 0.6631, 0.634], ["O", 0.943, 0.7548, 0.5445], ["O", 0.647, 0.8292, 0.8506], ["Al", 0.067, 0.8574, 0.7628], ["O", 0.3819, 0.1902, 0.8891], ["O", 0.7821, 0.9247, 0.5582], ["Al", 0.3946, 0.1195, 0.656], ["Al", 0.6503, 0.5777, 0.5227], ["Al", 0.0025, 0.1495, 0.7558], ["Al", 0.7026, 0.5259, 0.6862], ["O", 0.2001, 0.7893, 0.9032], ["Al", 0.4437, 0.9425, 0.9258], ["Al", 0.4004, 0.5362, 0.5814], ["O", 0.5387, 0.1261, 0.8382], ["Y", 0.8408, 0.8473, 0.8273], ["Al", 0.4298, 0.8247, 0.6163], ["O", 0.6396, 0.5029, 0.8703], ["O", 0.2186, 0.8877, 0.7621], ["Al", 0.1147, 0.6821, 0.934], ["Y", 0.9897, 0.9517, 0.5556], ["O", 0.2332, 0.1024, 0.6413], ["O", 0.1402, 0.8173, 0.5756], ["O", 0.2872, 0.0954, 0.5379], ["O", 0.8585, 0.1962, 0.7647], ["O", 0.9499, 0.4606, 0.818], ["O", 0.6241, 0.4325, 0.7213], ["Al", 0.0417, 0.6946, 0.581], ["O", 0.8144, 0.9904, 0.7218], ["O", 0.8093, 0.2519, 0.49], ["O", 0.7136, 0.2491, 0.8965], ["O", 0.0955, 0.5456, 0.5788], ["O", 0.1791, 0.0477, 0.86], ["Y", 0.0928, 0.9703, 0.9174], ["O", 0.0816, 0.1287, 0.5645], ["O", 0.3974, 0.7752, 0.6742], ["O", 0.8968, 0.3884, 0.8941], ["O", 0.0784, 0.2199, 0.8011], ["Al", 0.3399, 0.3177, 0.9262], ["Al", 0.3015, 0.5111, 0.8462], ["Al", 0.3337, 0.0756, 0.8526], ["O", 0.0382, 0.0206, 0.4931], ["Al", 0.4537, 0.917, 0.6926], ["O", 0.5895, 0.8218, 0.6085], ["O", 0.7549, 0.2635, 0.6803], ["O", 0.1314, 0.0945, 0.7261], ["Al", 0.1559, 0.1446, 0.5079], ["O", 0.2402, 0.6674, 0.8404], ["O", 0.3597, 0.688, 0.5894], ["O", 0.7303, 0.5154, 0.6303]]}, "structure_after_r2scan": {"lattice_angstrom": [[11.106, 0.0, 0.0], [0.0, 11.106, 0.0], [0.0, 0.0, 31.538]], "sites_fractional": [["Si", 0.9801, 0.9708, 0.445], ["Ge", 0.2562, 0.2513, 0.4227], ["Si", 0.018, 0.5167, 0.4387], ["Ge", 0.2298, 0.7221, 0.4445], ["Si", 0.5227, 0.0189, 0.4403], ["Ge", 0.7364, 0.2219, 0.4405], ["Si", 0.4835, 0.4755, 0.439], ["Ge", 0.7678, 0.7654, 0.4385], ["Si", 0.1154, 0.3813, 0.3922], ["Ge", 0.3958, 0.1202, 0.3907], ["Si", 0.1219, 0.8702, 0.4011], ["Ge", 0.3801, 0.6236, 0.3985], ["Si", 0.6235, 0.3679, 0.398], ["Ge", 0.8845, 0.1168, 0.3987], ["Si", 0.62, 0.8743, 0.3976], ["Ge", 0.883, 0.6257, 0.3953], ["Si", 0.9994, 0.2457, 0.352], ["Ge", 0.2457, 0.9965, 0.3538], ["Si", 0.0054, 0.753, 0.3521], ["Ge", 0.249, 0.5044, 0.3515], ["Si", 0.5096, 0.2531, 0.3494], ["Ge", 0.7484, 0.9987, 0.353], ["Si", 0.5017, 0.7487, 0.3531], ["Ge", 0.746, 0.4991, 0.3537], ["Si", 0.1223, 0.125, 0.3081], ["Ge", 0.3778, 0.375, 0.3081], ["Si", 0.1223, 0.625, 0.3081], ["Ge", 0.3778, 0.875, 0.3081], ["Si", 0.6223, 0.125, 0.3081], ["Ge", 0.8778, 0.375, 0.3081], ["Si", 0.6223, 0.625, 0.3081], ["Ge", 0.8778, 0.875, 0.3081], ["Si", 0.0027, 0.0, 0.2641], ["Ge", 0.2472, 0.25, 0.2641], ["Si", 0.0027, 0.5, 0.2641], ["Ge", 0.2472, 0.75, 0.2641], ["Si", 0.5027, 0.0, 0.2641], ["Ge", 0.7472, 0.25, 0.2641], ["Si", 0.5027, 0.5, 0.2641], ["Ge", 0.7472, 0.75, 0.2641], ["Si", 0.1223, 0.375, 0.2201], ["Ge", 0.3778, 0.125, 0.2201], ["Si", 0.1223, 0.875, 0.2201], ["Ge", 0.3778, 0.625, 0.2201], ["Si", 0.6223, 0.375, 0.2201], ["Ge", 0.8778, 0.125, 0.2201], ["Si", 0.6223, 0.875, 0.2201], ["Ge", 0.8778, 0.625, 0.2201], ["Si", 0.0027, 0.25, 0.1761], ["Ge", 0.2472, 0.0, 0.1761], ["Si", 0.0027, 0.75, 0.1761], ["Ge", 0.2472, 0.5, 0.1761], ["Si", 0.5027, 0.25, 0.1761], ["Ge", 0.7472, 0.0, 0.1761], ["Si", 0.5027, 0.75, 0.1761], ["Ge", 0.7472, 0.5, 0.1761], ["Si", 0.1223, 0.125, 0.1321], ["Ge", 0.3778, 0.375, 0.1321], ["Si", 0.1223, 0.625, 0.1321], ["Ge", 0.3778, 0.875, 0.1321], ["Si", 0.6223, 0.125, 0.1321], ["Ge", 0.8778, 0.375, 0.1321], ["Si", 0.6223, 0.625, 0.1321], ["Ge", 0.8778, 0.875, 0.1321], ["Si", 0.9968, 0.0112, 0.0902], ["Ge", 0.2477, 0.2499, 0.086], ["Si", 0.0024, 0.4969, 0.0829], ["Ge", 0.2425, 0.7526, 0.0886], ["Si", 0.4985, 0.0027, 0.089], ["Ge", 0.7463, 0.2522, 0.0894], ["Si", 0.4969, 0.5042, 0.0875], ["Ge", 0.7488, 0.7459, 0.0887], ["Si", 0.1205, 0.3607, 0.0371], ["Ge", 0.3914, 0.1344, 0.041], ["Si", 0.1162, 0.8845, 0.0477], ["Ge", 0.3781, 0.6396, 0.0437], ["Si", 0.6162, 0.3723, 0.0446], ["Ge", 0.9049, 0.1628, 0.0461], ["Si", 0.6253, 0.8804, 0.0488], ["Ge", 0.8788, 0.6341, 0.038], ["Si", 0.085, 0.237, 0.9742], ["Ge", 0.2463, 0.0115, 0.0033], ["Si", 0.9588, 0.8139, 0.0035], ["Ge", 0.2638, 0.4945, 0.0023], ["Si", 0.5495, 0.2209, 0.9955], ["Ge", 0.7617, 0.0227, 0.0191], ["Si", 0.5215, 0.7538, 0.0023], ["Ge", 0.7143, 0.5204, 0.0015], ["O", 0.293, 0.4762, 0.5412], ["O", 0.1069, 0.4571, 0.7603], ["Al", 0.342, 0.3573, 0.5082], ["O", 0.5184, 0.1998, 0.6738], ["O", 0.1483, 0.4225, 0.85], ["Al", 0.5483, 0.1752, 0.8964], ["Al", 0.0011, 0.4725, 0.87], ["Al", 0.3244, 0.7628, 0.8702], ["O", 0.6537, 0.1189, 0.9885], ["O", 0.0203, 0.7389, 0.8025], ["Y", 0.5029, 0.542, 0.9248], ["Al", 0.7158, 0.9195, 0.6831], ["Al", 0.5116, 0.2091, 0.5682], ["Al", 0.9004, 0.7094, 0.6798], ["Al", 0.2392, 0.16, 0.5884], ["O", 0.3666, 0.386, 0.4535], ["O", 0.0268, 0.6169, 0.8897], ["Al", 0.6134, 0.9802, 0.85], ["O", 0.8369, 0.5746, 0.7032], ["O", 0.3927, 0.1893, 0.6038], ["Al", 0.5843, 0.2699, 0.7201], ["O", 0.3739, 0.8858, 0.5649], ["Al", 0.0329, 0.506, 0.6314], ["O", 0.1905, 0.2788, 0.9421], ["O", 0.4606, 0.3043, 0.7584], ["O", 0.9948, 0.99, 0.7889], ["Al", 0.7827, 0.7715, 0.5372], ["Al", 0.014, 0.2521, 0.5956], ["O", 0.7799, 0.7881, 0.6552], ["O", 0.1795, 0.5719, 0.9629], ["Al", 0.8984, 0.269, 0.6719], ["O", 0.3793, 0.9174, 0.8708], ["O", 0.4481, 0.6744, 0.8788], ["O", 0.4488, 0.9679, 0.48], ["Y", 0.9211, 0.5923, 0.7685], ["O", 0.5425, 0.5127, 0.5642], ["Al", 0.1415, 0.4067, 0.5514], ["Al", 0.6716, 0.6878, 0.6235], ["Al", 0.6437, 0.9545, 0.589], ["O", 0.144, 0.493, 0.6705], ["O", 0.5689, 0.0163, 0.9063], ["Al", 0.7305, 0.4074, 0.8984], ["O", 0.8728, 0.8768, 0.4612], ["Al", 0.4824, 0.1692, 0.7871], ["O", 0.1853, 0.14, 0.4529], ["O", 0.6277, 0.1099, 0.4554], ["Al", 0.6663, 0.43, 0.5863], ["Y", 0.585, 0.6436, 0.8231], ["Al", 0.4643, 0.652, 0.703], ["O", 0.112, 0.0897, 0.9817], ["Al", 0.1219, 0.3903, 0.7127], ["O", 0.7046, 0.6696, 0.5676], ["Al", 0.2575, 0.0248, 0.7513], ["O", 0.9454, 0.1091, 0.8787], ["Al", 0.3014, 0.4333, 0.6678], ["O", 0.0272, 0.7888, 0.9587], ["O", 0.0109, 0.2771, 0.7112], ["O", 0.9881, 0.1602, 0.6432], ["O", 0.365, 0.0384, 0.7112], ["O", 0.4638, 0.2765, 0.5236], ["O", 0.1665, 0.3077, 0.5971], ["O", 0.374, 0.5129, 0.7089], ["Al", 0.4129, 0.003, 0.5317], ["O", 0.5178, 0.6282, 0.7553], ["O", 0.9419, 0.4645, 0.4773], ["O", 0.7195, 0.7071, 0.4906], ["O", 0.4361, 0.9688, 0.6401], ["O", 0.775, 0.6686, 0.8016], ["O", 0.1899, 0.3001, 0.5113], ["O", 0.6011, 0.6368, 0.9855], ["Al", 0.0862, 0.7341, 0.854], ["Al", 0.8733, 0.2239, 0.9061], ["O", 0.4758, 0.8143, 0.9584], ["Al", 0.6518, 0.1826, 0.6441], ["O", 0.5023, 0.2505, 0.9464], ["O", 0.7352, 0.0062, 0.8137], ["O", 0.3615, 0.4369, 0.8916], ["Al", 0.2721, 0.7738, 0.5507], ["O", 0.9441, 0.3761, 0.633], ["Al", 0.0716, 0.3704, 0.8041], ["O", 0.8585, 0.9132, 0.9887], ["O", 0.6081, 0.1405, 0.7533], ["O", 0.34, 0.0923, 0.7958], ["O", 0.7461, 0.4521, 0.5375], ["O", 0.2364, 0.2958, 0.6906], ["O", 0.1237, 0.6035, 0.4565], ["Al", 0.4573, 0.4699, 0.7563], ["O", 0.3788, 0.4231, 0.9713], ["O", 0.549, 0.0535, 0.5589], ["O", 0.6378, 0.2716, 0.5966], ["O", 0.2981, 0.9799, 0.9495], ["O", 0.9903, 0.8584, 0.8706], ["O", 0.591, 0.6358, 0.6703], ["O", 0.9516, 0.2318, 0.9539], ["Al", 0.8664, 0.3747, 0.5132], ["O", 0.266, 0.7592, 0.4969], ["O", 0.3866, 0.4454, 0.6249], ["O", 0.698, 0.461, 0.9492], ["O", 0.4026, 0.4924, 0.8078], ["Al", 0.1285, 0.1675, 0.6771], ["O", 0.9787, 0.3397, 0.5502], ["O", 0.5483, 0.5342, 0.4795], ["O", 0.5852, 0.8844, 0.7097], ["O", 0.981, 0.7661, 0.7228], ["Al", 0.0371, 0.0818, 0.8346], ["O", 0.6924, 0.0295, 0.6366], ["Al", 0.751, 0.0733, 0.7627], ["O", 0.9799, 0.6584, 0.6339], ["O", 0.9342, 0.7491, 0.5445], ["O", 0.6385, 0.8255, 0.8491], ["Al", 0.0597, 0.8494, 0.7628], ["O", 0.3777, 0.1846, 0.8885], ["O", 0.7744, 0.9197, 0.5581], ["Al", 0.3849, 0.1137, 0.6556], ["Al", 0.643, 0.5742, 0.5223], ["Al", 0.9958, 0.1417, 0.7559], ["Al", 0.6937, 0.519, 0.6853], ["O", 0.1929, 0.7841, 0.9026], ["Al", 0.4388, 0.9355, 0.9256], ["Al", 0.3926, 0.5313, 0.5808], ["O", 0.5388, 0.1232, 0.8378], ["Y", 0.8336, 0.8399, 0.8272], ["Al", 0.4202, 0.8197, 0.6159], ["O", 0.6326, 0.4992, 0.8709], ["O", 0.211, 0.8817, 0.763], ["Al", 0.1097, 0.6763, 0.934], ["Y", 0.9828, 0.9458, 0.5538], ["O", 0.2243, 0.0975, 0.6411], ["O", 0.1321, 0.8115, 0.5747], ["O", 0.2792, 0.0894, 0.5373], ["O", 0.8519, 0.1899, 0.7632], ["O", 0.9424, 0.4553, 0.8185], ["O", 0.6154, 0.4255, 0.7204], ["Al", 0.0334, 0.689, 0.5806], ["O", 0.8062, 0.9829, 0.7212], ["O", 0.8038, 0.2495, 0.4895], ["O", 0.7075, 0.2446, 0.8974], ["O", 0.0856, 0.5393, 0.5787], ["O", 0.1708, 0.0428, 0.8605], ["Y", 0.087, 0.9641, 0.9185], ["O", 0.074, 0.1221, 0.5642], ["O", 0.3892, 0.7686, 0.6743], ["O", 0.8897, 0.3846, 0.8947], ["O", 0.0688, 0.2124, 0.8016], ["Al", 0.3393, 0.3126, 0.9267], ["Al", 0.2938, 0.5038, 0.8464], ["Al", 0.3246, 0.0695, 0.8532], ["O", 0.033, 0.0172, 0.492], ["Al", 0.4443, 0.9109, 0.6923], ["O", 0.5799, 0.8165, 0.608], ["O", 0.7458, 0.2559, 0.6795], ["O", 0.1249, 0.0887, 0.7262], ["Al", 0.1493, 0.1394, 0.5069], ["O", 0.2327, 0.6605, 0.8404], ["O", 0.3512, 0.683, 0.5893], ["O", 0.7216, 0.5097, 0.6295]]}, "definitions": "The barrier for holes is the channel's valence edge less the insulator's, and that for electrons is the insulator's conduction edge less the channel's. By our own rule, the glass's valence edge passes over one filled level for every 20 anions, which in oxides usually puts it 0.2 to 0.7 eV under the highest, and with nitrogen can put it further. Its conduction edge passes over up to as many empty levels that are spread over fewer than ten atoms.", "run_times": ["r²SCAN and HSE06 on the channel's crystal in our DFT code (8 atoms): 40 s on 16 vCPUs (AMD EPYC).", "melt, quench and vibrations of the glass with PET-MAD, 6 runs (120 atoms): 1,290 to 1,602 s each on 4 vCPUs (Intel Xeon).", "r²SCAN relaxation of the glass in our DFT code, 6 runs (120 atoms): 128 to 296 s each on 16 vCPUs (AMD EPYC, Intel Xeon).", "levels of the glass in our DFT code, once with HSE06 and twice with dielectric-dependent PBE0, 6 runs (120 atoms): 147 to 430 s each on 16 vCPUs (AMD EPYC, Intel Xeon).", "melt and quench of the insulator on the channel with PET-MAD, 10 runs (244 atoms): 1,298 to 1,813 s each on 16 vCPUs (AMD EPYC).", "r²SCAN relaxation of the stack in our DFT code, 10 runs (244 atoms): 127 to 325 s each on 16 vCPUs (AMD EPYC, Intel Xeon)."]}